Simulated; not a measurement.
{"step": "Hf(HCl)(NH2)Cl* → Hf(NH2)Cl* + HCl*", "face": "HfN(100)", "about": "Part of a network of reactions for the thermal atomic layer deposition of HfN on itself. The slab was cut from the crystal at rev-vdW-DF2's lattice (a = 4.529 Å), and is 6.9 Å thick, with its lowest 50% of atoms held and Hf and N outermost. In rev-vdW-DF2 it had the lowest surface energy of 6 endings with the film's own formula, of 6 low-index faces that aren't polar, each in its smallest cell. In rev-vdW-DF2's tests of this slab with Cl, CO and an adatom, a finer k-mesh than the energies' moved an energy of adsorption by up to 0.02 eV (1.1%), a wider cell (where the site was the same) by 0.01 eV (0.6%), and more held layers by 0.07 eV (3.0%), where the percentages are of those energies' mean size. Its low work function can bring the program's warning of density in the vacuum, but 7.5 Å more vacuum moved the energies of NH₃, NH₂ and Br by at most 0.001 eV (0.1% of their binding). Vibrations are taken on a rigid slab, so by the reduced mass the stretch of a bond to one of its N, other than H's, can be a quarter or more too low.", "method": "Plane-wave PAW DFT in our DFT code. rev-vdW-DF2 made the structures and vibrations, from starts that learned potentials proposed, and r²SCAN+rVV10, optB88-vdW and RPBE are single points on those structures. optB88-vdW is close kin to rev-vdW-DF2, so their agreement shows little, and RPBE has no dispersion, so it binds large fragments too weakly. A star marks what is adsorbed. Each fragment is alone in its cell on a clean face, where a film that grows is crowded and rough. Energies are electronic, with no zero-point energy unless they say so. The slab is Hf40N40, with its lowest 40 atoms held, in a cell of 1.03 nm² by 25 Å, with a dipole correction. Its k-mesh is 2×2 shifted for structures and 3×3 for energies, which are extrapolated from a Gaussian smearing of 0.2 eV. Each energy had a search for lower electronic states. rev-vdW-DF2's also tested for a magnet, and the other methods have spin only where it found one. Wavenumbers are with the slab held still, so by the reduced mass the stretch of a bond to one of its atoms is too low, by up to about half where that atom is much the lighter. Reactants and products are each at their lowest found, and apart, from runs that aren't among those timed here. Atoms count as bonded within 1.22 times the sum of their covalent radii plus 0.1 Å, and hollows of different stacking aren't told apart.", "search": "The learned potential PET-MAD began 18 scans and 40 guesses with the bonds half made, and refined the lowest, which it also tried at 24 other places. Another learned potential climbed from 32 copies of the lowest tops. DFT tried 3 of the lowest paths, and a lower one may exist. Moves between sites and conformers are taken to be faster than the step. One calculator jumped between all these structures, which is the likely cause of any warning on its trajectory's energy.", "known_errors": ["Against 15 barriers of small molecules on Ru, Rh, Ir and NiAl, derived from measurements (three are those of functionals that match molecular beams, one of them RPBE), the mean absolute error was 0.41 eV (46% of the mean size) in rev-vdW-DF2, 0.50 (55%) in r²SCAN+rVV10, 0.35 (39%) in optB88-vdW and 0.16 (18%) in RPBE. On average rev-vdW-DF2 put the 7 from the gas 0.56 eV (77%) too low, the 5 splittings on the surface 0.29 eV (31%) too low and the 3 recombinations 0.28 eV (22%) too high. In rev-vdW-DF2, 29 differences between them of over 0.2 eV (0.87 on average) were 58% off, and 86% had the right sign. So rev-vdW-DF2 missed our pass mark (0.2 eV and 25%, with differences under 50% off and 85% right in sign). RPBE met it. Trends between faces are barely tested. No measured case had a halogen, a precursor or a large ligand, or was on Mo or a silicide.", "In all 26 whole reactions that were checked against tabulated enthalpies (of metal halides, carbonyls and RuO₄), all four methods put the way from the gaseous precursor to the film too far uphill, by a mean 1.6 to 1.9 eV a molecule (47% to 57% of the mean size). Their spread doesn't show this error, and how it's shared among the steps is unknown.", "A random 162 steps were searched again on PET-MAD alone, about three times as hard and from another seed. In rev-vdW-DF2 its top was over 0.1 eV lower (about 14% of a typical barrier) in 24, and that much higher in 11. Only 10 of the lower ones were converged saddles that lead to the products, and those were at most 0.5 eV lower.", "As a test of the program alone, VASP made r²SCAN+rVV10 single points on the same structures for 1099 steps of smaller fragments without spin. Its barriers differed from our DFT code's by a mean 0.004 eV (0.6% of their mean size), and by at most 0.03."], "outcome": "The top is a saddle that was converged on DFT's forces, with a negative curvature along its mode. DFT relaxations from its two sides gave the structures before and after it. Those could stop at 0.05 eV/Å, so either may be a shelf and no true minimum.", "top_above_the_reactants_eV": {"rev-vdW-DF2": 0.15, "r²SCAN+rVV10": 0.21, "optB88-vdW": 0.15, "RPBE": 0.04, "range": "0.17 eV, 124% of their mean size (0.06 eV without RPBE)"}, "rates": {"about": "By transition-state theory, at kT/h over the highest in free energy of the top and the two sides, with no tunnelling, diffusion or count of equivalent paths. Where two fragments meet, a constant is per site, and is to be multiplied by both coverages. The adsorbate's atoms vibrate harmonically on a rigid slab, with imaginary modes and those under 50 cm⁻¹ raised to that, which understates the entropy of what is loosely bound.", "°C": [200, 300, 400], "forward": {"rev-vdW-DF2_zero_point_change_to_the_top_eV": -0.01, "rev-vdW-DF2_prefactor_over_the_top_at_300_°C_per_s": "2.8e+12", "log10_rate_constant_per_s": {"rev-vdW-DF2": [10.9, 11.2, 11.4], "r²SCAN+rVV10": [10.3, 10.7, 11.0], "optB88-vdW": [10.9, 11.2, 11.4], "RPBE": [12.1, 12.2, 12.2], "range": [1.8, 1.5, 1.2], "range_without_RPBE": [0.6, 0.5, 0.4]}}}, "in_rev-vdW-DF2": {"apart": {"Hf(HCl)(NH2)Cl*": "Hf to 4 Hf and 1 N; Cl to 1 Hf; N to 1 Hf", "Hf(NH2)Cl*": "Hf to 4 Hf and 1 N; Cl to 1 Hf; N to 1 Hf"}, "along_the_path": {"before": {"eV_against_the_top_on_the_structures_mesh": -0.14, "parting_Hf1–Cl2_Å": 2.87, "bonded": "Hf to 4 Hf and 1 N; Cl to 1 Hf; N to 1 Hf"}, "top": {"eV_against_the_top_on_the_structures_mesh": 0.0, "parting_Hf1–Cl2_Å": 3.77, "bonded": "Hf to 4 Hf and 1 N; Cl to 1 Hf; N to 1 Hf"}, "after": {"eV_against_the_top_on_the_structures_mesh": -3.02, "parting_Hf1–Cl2_Å": 4.81, "bonded": "Hf to 4 Hf and 1 N; Cl to 1 Hf (×2); H to 1 Hf; N to 1 Hf"}}, "at_the_top": {"bonds_to_the_slab_Å": {"Hf1–N(s)": [2.06], "Hf1–Hf(s)": [3.1, 3.1, 3.12, 3.12], "Cl4–Hf(s)": [2.71], "N5–Hf(s)": [2.32]}, "own_bonds_Å": {"Cl2–H3": 1.31, "Hf1–Cl4": 2.5, "Hf1–N5": 2.15, "N5–H6": 1.03, "N5–H7": 1.03}, "bader_charge_e": -0.31, "bader_charges_e": {"Hf1": 1.15, "Cl2": -0.36, "H3": 0.3, "Cl4": -0.74, "N5": -1.35, "H6": 0.34, "H7": 0.34}, "work_function_eV": {"clean": 2.87, "with_it": 3.23}, "d_band_centre_of_the_bonded_atoms_when_clean_eV": 1.44, "largest_move_of_a_slab_atom_Å": 0.13, "wavenumbers_cm-1": "27i 23 45 66 83 100 134 149 163 215 270 318 344 448 485 596 624 1456 2631 3314 3395", "structure_Å": "Hf1 0.00 0.00 2.03; Cl2 -0.34 -2.66 4.69; H3 0.67 -2.45 3.89; Cl4 2.17 -1.08 2.65; N5 -1.92 0.94 2.29; H6 -1.93 1.86 2.74; H7 -2.66 0.37 2.71; Hf(s) 1.05 2.08 -0.04; Hf(s) 2.08 -1.03 -0.06; Hf(s) -2.07 1.05 -0.02; Hf(s) -1.03 -2.07 -0.05; N(s) 0.00 0.01 -0.03"}}, "notes": ["HCl* has no energy, as it relaxed to Cl* + H*.", "Past the top further bonds part, to give HfH(NH2)Cl* + Cl*, so the path doesn't end at the equation's products, and any backward rate follows only from detailed balance."], "doubts": ["Some of these results are doubtful; see the notes after them."], "notes_on_the_results": {"doubts": ["No minimum was found for HCl on this face, so the barrier leaves out the products. With HCl as a gas they lie 0.35 eV above the reactants in rev-vdW-DF2, and 0.20 eV above this top, so freeing it takes at least that much more."]}, "run_times": ["a search for a fragment's poses with the learned potential PET-MAD (87 atoms): 442 s on 16 vCPUs (Intel Xeon).", "a search for a step's saddles with the learned potential PET-MAD (87 atoms): 1,745 s on 16 vCPUs (Intel Xeon).", "rev-vdW-DF2 search for a saddle and its ends in our DFT code, with the learned potential PET-MAD choosing the steps, 2 runs (87 atoms): 695 to 1,899 s each on 16 vCPUs (AMD EPYC).", "rev-vdW-DF2 relaxation of a slab in our DFT code (80 atoms): 41 s on 16 vCPUs (AMD EPYC).", "rev-vdW-DF2 single point on a slab in our DFT code, with a search for lower electronic states, 3 runs (80 to 87 atoms): 50 to 641 s each on 16 vCPUs (AMD EPYC, Intel Xeon).", "r²SCAN+rVV10 single point on a slab in our DFT code, with a search for lower electronic states, 2 runs (80 to 87 atoms): 185 to 369 s each on 16 vCPUs (AMD EPYC, Intel Xeon).", "optB88-vdW single point on a slab in our DFT code, with a search for lower electronic states, 2 runs (80 to 87 atoms): 65 to 68 s each on 16 vCPUs (AMD EPYC).", "RPBE single point on a slab in our DFT code, with a search for lower electronic states, 2 runs (80 to 87 atoms): 60 to 132 s each on 16 vCPUs (AMD EPYC, Intel Xeon).", "searches for saddles and their ends with a learned potential, and not DFT (87 atoms): 36 s on one shared H100.", "rev-vdW-DF2 force constants of an adsorbate by finite differences in our DFT code, 2 runs (87 atoms): 367 to 567 s each on 16 vCPUs (AMD EPYC)."]}